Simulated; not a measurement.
{"subject": "a clean grain boundary", "material": "Ru (hcp)", "boundary": "(33-64)[1-100] symmetric tilt boundary", "method": "Plane-wave PAW DFT in our DFT code, at 0 K, without vibrations or spin–orbit coupling. The cell is a periodic bicrystal of 110 atoms, with two equivalent boundaries about 12 Å apart. r²SCAN relaxed its atoms (to 0.01 eV/Å, from a shaken start in place of the program's test for saddles) and its third vector, with the other two held at r²SCAN's bulk lattice. The boundary's energy is the bicrystal's excess over the perfect crystal, on the same k-points in the plane. The work of separation is the energy to part one boundary into two faces in the same repeat, so it has no plastic work and no larger reconstruction. The faces are as the cut leaves them, and may keep part of the boundary. r²SCAN relaxed the faces on a coarser mesh, and their energy is on the bicrystal's. The values in PBEsol and RPBE are single points on r²SCAN's structures, scaled evenly to each method's own bulk volume. The bicrystal's mesh has 56 k-points, a Gaussian smearing of 0.15 eV is extrapolated to none, and the smooth cutoff's middle is 450 eV in r²SCAN, 450 eV in PBEsol and 450 eV in RPBE. The search for lower electronic states was on for these energies.", "search": "Potentials only proposed the structures. 6,611 trials, many with annealing, varied the grains' slide and the boundary's number of atoms, in repeats of up to 2 coincidence cells. Most ran on the learned potential NEP89, and the learned potential PET-MAD ranked the best. The first two searches, which were independent, did not end on the same energy. r²SCAN relaxed 5 candidates, and this is the lowest that ended soundly, or the simplest within 0.003 J/m² plus 0.7% of it. The cut is the weakest that the potential found among 105 flat and wavy ones, with the two weakest compared in r²SCAN.", "lab_check": "This sort missed its lab check, of clean boundaries in metals. The median of three of our higher-energy boundaries stood for a polycrystal. The energies were measured hot, and ours are at 0 K. Works of separation are unchecked.", "our_tests": "These are of samples from all our crystals. Of 62 boundaries searched again, about three times as long and from other seeds, 4 fell by 3 to 5% in energy and no other by over 1%. In 30, grains 1.7 times as thick changed the energy by 1.3% on average (at most 6.5%), and the excess volume by 0.03 Å (10% of its mean). Relaxing 13 again, with no symmetry and the program's own tolerances and test for saddles, left 12 within 0.5%, while one grain of the other transformed. On six, VASP's r²SCAN was within 3% of our DFT code's in the work of separation, and in the energy within 4%, or 0.003 J/m² for a twin of 0.02.", "doubts": ["Some of these results are doubtful; see the notes after them."], "geometry": {"relation": "The upper grain is the lower one turned by 180° about the boundary's normal.", "disorientation_deg": 46, "lower_grain's_directions": {"x": "[1-100]", "y": "[22-4-9]"}, "r²SCAN_lattice_constants_A": [2.704, 2.704, 4.262], "in_series": ["symmetric tilt about [1-100], at 134° (the tilt angle, which is 0° on (0001))", "twins by 180° about the boundary's normal"]}, "boundary_energy_J_m2": {"r²SCAN": 2.14, "PBEsol": 2.243, "RPBE": 1.939}, "work_of_separation_J_m2": {"r²SCAN": 5.08, "PBEsol": 5.51, "RPBE": 4.27}, "agreement": "The methods agree on the sign of the boundary's energy, and span 14% of r²SCAN's value. The methods agree on the sign of the work of separation, and span 24% of r²SCAN's value.", "r²SCAN_form": {"about": "A bond joins atoms within 3.24 Å. An atom is disturbed if its nearest shells, of twelve or more atoms, lie, as a root mean square, over a tenth of the shortest bond from their places in either grain. A hole's radius is the distance from its middle to the nearest nucleus. Counts are for one boundary.", "excess_volume_A3_per_A2": 0.24, "repeat_in_coincidence_cells": 1, "repeat's_area_A2": 65.0, "the_boundary's_plane_is": "no mirror or glide plane", "disturbed_atoms_per_nm2": 29.2, "net_bonds_missing_per_nm2": 9.2, "bonds_cut_in_separation_per_nm2": 53.8, "shortest_distances_A": {"bicrystal": {"Ru–Ru": 2.41}, "bulk": {"Ru–Ru": 2.64}}, "roomiest_hole's_radius_A": {"bicrystal": 2.12, "bulk": 1.89}}, "r²SCAN_sites": {"about": "The 12 most disturbed of the boundary's unlike sites, and then the bulk's.", "columns": ["element", "height_over_the_boundary_A", "in_each_repeat", "bonds", "shortest_bond_A", "mean_bond_A", "voronoi_volume_A3", "bader_charge_e"], "rows": [["Ru", -0.52, 1, 11, 2.41, 2.66, 13.9, 0.0], ["Ru", 0.56, 1, 11, 2.66, 2.79, 16.5, -0.03], ["Ru", 0.71, 1, 11, 2.41, 2.61, 13.0, -0.02], ["Ru", 0.07, 1, 12, 2.54, 2.73, 14.1, -0.02], ["Ru", 0.07, 1, 12, 2.45, 2.68, 13.3, 0.01], ["Ru", -0.51, 1, 12, 2.59, 2.8, 15.4, -0.04], ["Ru", 0.82, 1, 12, 2.56, 2.71, 13.8, -0.02], ["Ru", -1.6, 1, 11, 2.41, 2.63, 13.4, -0.03], ["Ru", -1.53, 1, 9, 2.55, 2.71, 16.2, 0.0], ["Ru", -0.54, 1, 12, 2.57, 2.71, 13.8, -0.01], ["Ru", 0.89, 1, 11, 2.57, 2.72, 14.6, 0.0], ["Ru", 1.87, 1, 11, 2.41, 2.62, 13.1, -0.02], ["Ru", "bulk", null, 12, 2.64, 2.67, 13.5, 0.0]]}, "r²SCAN_other_forms": [{"repeat_in_coincidence_cells": 1, "boundary_energy_J_m2": 2.159, "excess_volume_A3_per_A2": 0.24}, {"repeat_in_coincidence_cells": 1, "boundary_energy_J_m2": 2.172, "excess_volume_A3_per_A2": 0.28}], "r²SCAN_structure": {"about": "The relaxed bicrystal, in Cartesian Å. One boundary lies at z = 11.66, and the other at about 0.", "cell": [[4.684, 0.0, 0.0], [0.0, 13.884, 0.0], [0.0, 0.0, 23.31]], "atoms": ["Ru 3.65 9.25 0.07", "Ru 1.24 4.73 0.07", "Ru 3.25 0.07 0.56", "Ru 2.38 11.45 0.71", "Ru 0.09 7.08 0.82", "Ru 2.40 2.58 0.89", "Ru 0.92 9.56 1.51", "Ru 3.26 5.13 1.55", "Ru 0.90 0.68 1.74", "Ru 0.05 12.04 1.87", "Ru 2.49 7.64 2.09", "Ru 0.12 3.14 2.18", "Ru 3.32 10.07 2.68", "Ru 0.97 5.62 2.80", "Ru 2.41 12.66 2.89", "Ru 3.25 1.19 3.08", "Ru 0.14 8.09 3.40", "Ru 2.47 3.63 3.53", "Ru 0.93 10.63 3.88", "Ru 3.25 6.15 4.08", "Ru 0.08 13.13 4.13", "Ru 0.89 1.71 4.31", "Ru 2.49 8.67 4.65", "Ru 0.13 4.17 4.80", "Ru 3.26 11.15 5.09", "Ru 2.43 13.62 5.33", "Ru 0.93 6.68 5.37", "Ru 3.24 2.21 5.60", "Ru 0.15 9.20 5.91", "Ru 2.47 4.69 6.07", "Ru 0.92 11.68 6.36", "Ru 0.08 0.25 6.52", "Ru 3.27 7.20 6.63", "Ru 0.90 2.73 6.82", "Ru 2.50 9.72 7.16", "Ru 0.13 5.21 7.33", "Ru 3.28 12.18 7.60", "Ru 2.41 0.76 7.69", "Ru 0.93 7.75 7.92", "Ru 3.23 3.25 8.07", "Ru 0.16 10.27 8.47", "Ru 2.47 5.74 8.62", "Ru 0.05 1.27 8.87", "Ru 0.96 12.72 8.87", "Ru 3.30 8.27 9.18", "Ru 0.90 3.74 9.29", "Ru 2.50 10.78 9.76", "Ru 0.11 6.23 9.87", "Ru 2.36 1.74 10.05", "Ru 3.31 13.25 10.12", "Ru 0.99 8.79 10.49", "Ru 3.28 4.21 10.56", "Ru 2.42 6.75 11.12", "Ru 0.01 2.18 11.13", "Ru 0.09 11.37 11.15", "Ru 1.04 4.63 11.72", "Ru 3.44 9.16 11.72", "Ru 1.44 13.81 12.22", "Ru 2.30 2.44 12.36", "Ru 4.60 6.81 12.48", "Ru 2.28 11.31 12.55", "Ru 3.76 4.32 13.17", "Ru 1.42 8.76 13.20", "Ru 3.79 13.21 13.39", "Ru 4.63 1.84 13.52", "Ru 2.19 6.25 13.74", "Ru 4.57 10.74 13.84", "Ru 1.37 3.81 14.33", "Ru 3.72 8.27 14.45", "Ru 2.27 1.22 14.55", "Ru 1.43 12.70 14.73", "Ru 4.54 5.79 15.06", "Ru 2.21 10.25 15.18", "Ru 3.76 3.25 15.54", "Ru 1.43 7.73 15.73", "Ru 4.60 0.76 15.79", "Ru 3.79 12.18 15.96", "Ru 2.20 5.22 16.31", "Ru 4.55 9.71 16.45", "Ru 1.42 2.73 16.74", "Ru 2.25 0.26 16.98", "Ru 3.75 7.20 17.03", "Ru 1.44 11.67 17.26", "Ru 4.54 4.69 17.57", "Ru 2.21 9.19 17.72", "Ru 3.76 2.20 18.01", "Ru 4.60 13.63 18.17", "Ru 1.41 6.68 18.28", "Ru 3.79 11.16 18.47", "Ru 2.18 4.16 18.82", "Ru 4.55 8.68 18.98", "Ru 1.41 1.70 19.26", "Ru 2.27 13.12 19.35", "Ru 3.75 6.14 19.57", "Ru 1.45 10.64 19.72", "Ru 4.53 3.62 20.12", "Ru 2.21 8.14 20.27", "Ru 4.63 12.62 20.53", "Ru 3.72 1.16 20.53", "Ru 1.38 5.61 20.83", "Ru 3.78 10.14 20.94", "Ru 2.19 3.10 21.41", "Ru 4.58 7.66 21.53", "Ru 2.32 12.14 21.71", "Ru 1.38 0.63 21.78", "Ru 3.70 5.09 22.14", "Ru 1.40 9.68 22.21", "Ru 2.27 7.14 22.77", "Ru 4.67 11.70 22.79", "Ru 4.59 2.51 22.80"]}, "notes_on_the_results": {"doubts": ["Few or none of the search's random starts led straight to this form, so a lower one may well exist.", "The grains are distorted even in their middles (an atom's neighbours lie up to 0.17 Å from their places), so the two boundaries interact. ", "Its other forms may differ from it only in their grains' thickness.", "In r²SCAN the cleaved cell is spin-polarised."]}, "run_times": ["search for the boundary's low forms, on the learned potential NEP89 (in LAMMPS) and the learned potential PET-MAD, 4 runs: 1,320 to 1,768 s each on 16 vCPUs (AMD EPYC, Intel Xeon).", "r²SCAN relaxation of the bulk, in our DFT code (2 atoms): 21 s on 16 vCPUs (AMD EPYC).", "r²SCAN relaxation of one form of the boundary, with single points of it and of the perfect crystal, in our DFT code, 4 runs (110 to 122 atoms): 1,031 to 1,250 s each on 16 vCPUs (AMD EPYC).", "r²SCAN relaxation of one form of the boundary, with single points of it and of the perfect crystal, in our DFT code (222 atoms): 2,571 s on 32 vCPUs (Intel Xeon).", "r²SCAN single points of the bicrystal and the perfect crystal, in our DFT code, 3 runs (110 to 122 atoms): 979 to 1,268 s each on 32 vCPUs (AMD EPYC).", "search for the weakest cut, on the learned potential PET-MAD (110 atoms): 75 s on 16 vCPUs (AMD EPYC).", "r²SCAN relaxation and single point of the cleaved cell, in our DFT code, 2 runs (110 atoms): 13,923 to 14,982 s each on 32 vCPUs (Intel Xeon).", "PBEsol relaxation of the bulk, in our DFT code (2 atoms): 17 s on 16 vCPUs (AMD EPYC).", "PBEsol single points of the bicrystal and the perfect crystal, in our DFT code (110 atoms): 459 s on 16 vCPUs (AMD EPYC).", "PBEsol single point of the cleaved cell, in our DFT code (110 atoms): 356 s on 32 vCPUs (AMD EPYC).", "RPBE relaxation of the bulk, in our DFT code (2 atoms): 17 s on 16 vCPUs (AMD EPYC).", "RPBE single points of the bicrystal and the perfect crystal, in our DFT code (110 atoms): 487 s on 16 vCPUs (AMD EPYC).", "RPBE single point of the cleaved cell, in our DFT code (110 atoms): 574 s on 32 vCPUs (AMD EPYC)."]}